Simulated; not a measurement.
{"formula": "RbMnCrF6", "space_group": "P312", "property": "Bader charges", "method": {"name": "r²SCAN+U (U = 1.7 eV on Mn and 1 eV on Cr), with Bader's analysis of the density", "program": "our DFT code", "known_error": "In our tests on over 100 crystals, our DFT code's and VASP's mean charges of an element differed by 0.01 e in the median, and by about 0.3 e at most, in perchlorates, where our DFT code's match a calculation with all the electrons."}, "notes": ["A Bader charge is not an oxidation state: in a salt it's usually smaller, and in an alloy it also counts how the atoms share the space.", "Our own script averages the atoms' charges, and gives any maximum of the density on a bond between two like atoms of a non-metal or metalloid to those atoms.", "The remaining notes are on the crystal's structure and ground state.", "In our tests on five chlorides and bromides, the gap in r²SCAN with a U was up to 1.5 eV too narrow. We have tested no fluoride, whose gap may be several eV too narrow.", "r²SCAN+U can choose the wrong magnetic order, or give one to a crystal that really has none."], "caution": "The crystal's structure or ground state is in some doubt; see the notes after the results.", "values": {"mean_charges_e": {"Rb": 0.94, "Mn": 1.65, "Cr": 2.05, "F": -0.77}, "mean_basin_volumes_Å3": {"Rb": 27.1, "Mn": 10.4, "Cr": 7.5, "F": 16.1}}, "structure": {"cell": {"a": 5.441, "c": 5.998}, "sites": [["Rb", "1a", 0, 0, 0], ["Mn", "1d", "1/3", "2/3", 0.5], ["Cr", "1f", "2/3", "1/3", 0.5], ["F", "6l", 0.3894, 0.0281, 0.6797]], "relaxed_in": "r²SCAN+U (U = 1.7 eV on Mn and 1 eV on Cr)", "starting_structure": "a calculated one from the Alexandria database"}, "ground_state": {"method": "r²SCAN+U", "program": "our DFT code", "energy_above_hull_meV_per_atom": 8, "magnetic_order": "ferromagnetic", "kind_of_order_is_decided_in_this_method": false}, "notes_on_the_results": {"notes": ["The basins leave out 8% of the cell, where the density is under 0.001 electrons per bohr³.", "The remaining notes are on the crystal's structure and ground state.", "Another structure of this formula, one from our own calculations in space group Imma, lies 8 meV per atom below the crystal.", "The magnetic order is undecided, since the lowest states are too close to rank with confidence."]}, "run_times": {"this_property": ["Our DFT code, r²SCAN+U single point with Bader charges (9 atoms, 392 k-points, spin-polarised): 48 s on 4 vCPUs (AMD EPYC)."]}}